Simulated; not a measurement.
{"formula": "Co2ZnAl3", "space_group": "P4/mmm", "property": "magnetocrystalline anisotropy and orbital moments", "method": {"name": "r²SCAN with spin–orbit coupling, in the projected form, by second variation, summed by tetrahedra", "program": "dft", "known_error": "On 20 ferromagnetic metals in our tests, given their measured structures and orders, it had the measured easy direction for 16 and the anisotropy constant within a factor of two for 10, but another order can reverse its sign. r²SCAN has no unique form for spins that can tilt. On 60 random magnets with small cells, in the DFT code but with smearing, older PAW data and coarser k-meshes, the spin–orbit part in its multicollinear form, which we trust less, differed from the projected form's by a median of 21%, and had the other sign for 6. In the projected form, second variation came within 10% of self-consistent runs for 56 of the 58 of those that had both."}, "notes": ["The anisotropy is for 0 K, and includes the dipolar energy. We haven't tested the orbital moments against measurements.", "An element's sites are numbered as they come in the structure.", "The remaining notes are on the crystal's structure and ground state.", "r²SCAN puts the magnetic metals Cr, Fe and Co too low in energy beside many of their compounds, so one that has been made can seem unstable, most of all where that element is among its competing phases.", "r²SCAN can give a metal moments that are too large, or that the real one lacks, and can choose the wrong order."], "values": {"anisotropy_constant_MJ_per_m3": -0.029, "anisotropy_energy_meV_per_magnetic_atom": -0.0068, "easy_plane_at_right_angles_to": "c", "direction_is_clear_of_the_k_point_error": true, "orbital_moments_μB": {"spins along c": {"Co": 0.023}, "spins along a": {"Co": 0.024}}}, "structure": {"cell": {"a": 2.915, "c": 8.833}, "sites": [["Co", "2g", 0, 0, 0.3369], ["Zn", "1a", 0, 0, 0], ["Al", "1d", 0.5, 0.5, 0.5], ["Al", "2h", 0.5, 0.5, 0.1936]], "relaxed_in": "r²SCAN", "starting_structure": "a calculated one from the Alexandria database"}, "ground_state": {"method": "r²SCAN", "program": "dft", "energy_above_hull_meV_per_atom": 52, "magnetic_order": "antiferromagnetic"}, "notes_on_the_results": {"notes": ["In the calculated order, spins are parallel out to 5.83 Å, and opposed in all of the Co–Co pairs at 5.95 Å and in none at 6.50 Å. The real crystal's pattern can be another.", "Spin–orbit coupling is added to the collinear state by second variation. In r²SCAN the spin moments within atomic spheres are Co ±0.86, Al1 ±0.03 μB.", "The spins lie in the plane at right angles to c. Along c they cost 0.0068 meV per magnetic atom more, so K = −0.0291 MJ/m³, to within about 0.0045 from the k-points and how they are summed.", "In meV per magnetic atom, the energy along a less that along c is made of +0.0019 from spin–orbit coupling in second variation with smearing, −0.0021 from removing the smearing and −0.0066 from the dipolar fields between the atoms (without a sample's shape). Half the change in each element's spin–orbit energy is Co +0.0045, Zn −0.0029, Al +0.0001. That splits what two elements cause together equally between them, and would add up to the first part if second order were exact. The shares leave out what removing the smearing adds, so they are at best a rough guide to which element causes the anisotropy.", "Orbital moments are means over a site's atoms, projected on orthogonalised (Löwdin) atomic orbitals, in second variation, and positive where parallel to the atom's spin.", "The dipolar part is summed over the spin density of the run without spin–orbit coupling. It leaves out each atom's field on itself, taking an atom to be all the points that lie nearest to it. With touching spheres as the atoms, it would be −0.0064 meV per magnetic atom, in place of −0.0066.", "In its projected form, r²SCAN sees the spin density only along the direction that is being tested, so a tilt of the spins away from that direction has no exchange field.", "The finest k-mesh has 4,056 points. The directions' energies are summed on it by tetrahedra, which have no smearing but converge more slowly with the k-mesh. The density, the spin and orbital moments and the elements' shares have a Gaussian smearing of 0.1 eV. The PAW data and the cutoff, of 561 eV, are the defaults of the DFT code."]}, "run_times": {"this_property": ["r²SCAN single point (12 atoms, 507 k-points, spin-polarised): 17 s on 4 vCPUs (Intel Xeon).", "NumPy and SciPy, dipolar sum over the spin density: 4 s on 4 vCPUs (Intel Xeon).", "r²SCAN single point with force-theorem magnetic anisotropy, continued from the converged state (12 atoms, 507 k-points, 4,056-point k-mesh for the non-self-consistent bands, spin-polarised): 3.4 min on 4 vCPUs (Intel Xeon).", "Together these used 15 vCPU-minutes."]}}